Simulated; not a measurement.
{"formula": "C6H16GaNO", "space_group": "P2_1", "property": "relaxed structure and formation energy", "method": {"name": "r²SCAN+rVV10", "program": "dft", "known_error": "On molecular and organic crystals with hydrogen in our tests, none with a Hubbard U, it put 14 formation energies 0.1 eV per atom below their measured enthalpies, and made volumes 5% too small, on average. Its competing phases and elements may have used any of our builds. Put on one zero, their energies agreed within 0.13 meV per atom in nine of ten, but about one magnetic run in fifty ended in another state."}, "notes": ["DFT took every step of the relaxation. No distortion of lower symmetry was looked for, except any that an order of spins or orbitals brings, so the crystal may be unstable against one.", "The hull is built from a list of measured and predicted phases of these elements, in the same method. Most of those were relaxed by a learned potential and then loosely by DFT, which in a few left the potential's cell as it was.", "The formation energy leaves out zero-point energy, which matters with so much hydrogen, and in our tests those of compounds rich in N–H bonds lay 0.06 to 0.19 eV per atom below their measured enthalpies.", "The cohesive energy is relative to free atoms, and not to free molecules.", "An organic compound can lie far above the hull and still keep, since its bonds change only over high barriers.", "The groups are judged by their atoms' distances, and leave out bonds to metals.", "A label such as H1 counts that element's sites, in the structure's order.", "The formation energy is relative to N₂ molecules, H₂ molecules, α-Ga, graphite and O₂ molecules.", "Our list of phases has no other structure of this formula, so none was compared.", "In a crystal of molecules, the gap in r²SCAN+rVV10 was typically 35 to 45% narrower than by G₀W₀ in our tests."], "structure": {"cell": {"a": 7.408, "b": 7.026, "c": 8.328, "beta": 104.79}, "sites": [["N", "2a", 0.1485, 0.0024, 0.1827], ["H", "2a", 0.0312, 0.1636, 0.3438], ["H", "2a", 0.0408, 0.0314, 0.0776], ["H", "2a", 0.1717, 0.2976, 0.2398], ["H", "2a", 0.2026, 0.1055, 0.6659], ["H", "2a", 0.1985, 0.3538, 0.6347], ["H", "2a", 0.1793, 0.8722, 0.8886], ["H", "2a", 0.2589, 0.26, 0.8382], ["H", "2a", 0.2712, 0.7255, 0.5936], ["H", "2a", 0.2774, 0.1414, 0.4061], ["H", "2a", 0.2991, 0.5406, 0.9491], ["H", "2a", 0.348, 0.1323, 0.0785], ["H", "2a", 0.4256, 0.8021, 0.4772], ["H", "2a", 0.4163, 0.6102, 0.1533], ["H", "2a", 0.3615, 0.5606, 0.4742], ["H", "2a", 0.4242, 0.8547, 0.9368], ["H", "2a", 0.4381, 0.9586, 0.2307], ["Ga", "2a", 0.0966, 0.747, 0.2806], ["C", "2a", 0.1671, 0.2412, 0.7141], ["C", "2a", 0.1579, 0.1613, 0.2997], ["C", "2a", 0.2923, 0.6388, 0.0502], ["C", "2a", 0.3093, 0.706, 0.4762], ["C", "2a", 0.3035, 0.8421, 0.9892], ["C", "2a", 0.3208, 0.9915, 0.1242], ["O", "2a", 0.1266, 0.6026, 0.0987]], "relaxed_in": "r²SCAN+rVV10", "before_relaxation": {"source": "a measured one from the Crystallography Open Database", "space_group": "P2_1", "cell": {"a": 7.613, "b": 7.188, "c": 8.594, "beta": 105.8}, "sites": [["N", "2a", 0.1496, 0, 0.1782], ["H", "2a", 0.0458, 0.165, 0.3212], ["H", "2a", 0.0535, 0.0223, 0.0869], ["H", "2a", 0.1764, 0.273, 0.2339], ["H", "2a", 0.1774, 0.1457, 0.6511], ["H", "2a", 0.1867, 0.3668, 0.6735], ["H", "2a", 0.1964, 0.8651, 0.9029], ["H", "2a", 0.2379, 0.2338, 0.8287], ["H", "2a", 0.2593, 0.6439, 0.551], ["H", "2a", 0.2624, 0.14, 0.3847], ["H", "2a", 0.2974, 0.5516, 0.9686], ["H", "2a", 0.3441, 0.1121, 0.0821], ["H", "2a", 0.3502, 0.8346, 0.5161], ["H", "2a", 0.3961, 0.6168, 0.1492], ["H", "2a", 0.4008, 0.6434, 0.4433], ["H", "2a", 0.4138, 0.8468, 0.9517], ["H", "2a", 0.4247, 0.9605, 0.2197], ["Ga", "2a", 0.1001, 0.7513, 0.2747], ["C", "2a", 0.1581, 0.2492, 0.7189], ["C", "2a", 0.1594, 0.1576, 0.2887], ["C", "2a", 0.2907, 0.6409, 0.0546], ["C", "2a", 0.3031, 0.7135, 0.471], ["C", "2a", 0.3053, 0.8389, 0.9938], ["C", "2a", 0.3205, 0.9898, 0.1254], ["O", "2a", 0.1264, 0.6091, 0.0994]]}}, "values": {"formation_energy_eV_per_atom": -0.258, "energy_above_hull_meV_per_atom": 124, "cohesive_energy_eV_per_atom": 4.03, "band_gap_eV": 5.0, "gap_is_direct": false, "least_direct_gap_eV": 5.19, "density_g_per_cm3": 1.49, "volume_Å3_per_atom": 8.38, "magnetic_order": "none", "covalent_groups_of_non_metals_per_formula_unit": {"C4H10NO": 1, "CH3": 2}, "dimensions_of_bonding": 0, "is_polar": true, "nearest_neighbours_Å": {"N–H": 1.04, "H–C": 1.09, "C–O": 1.41, "Ga–O": 1.88}, "neighbours": {"N": "1 H at 1.04 Å, 2 C at 1.47 and 1.48 Å (C–N–C 111°) and 1 Ga at 2.05 Å", "H1, H3, H4, H5, H6, H7, H8, H9, H10, H11, H12, H13, H14, H15 and H16": "1 C at 1.09 to 1.10 Å", "H2": "1 N at 1.04 Å, facing 1 O at 1.74 Å (N–H···O 174°)", "Ga": "1 O at 1.88 Å, 2 C at 1.97 and 1.98 Å and 1 N at 2.05 Å [GaOC₂N tetrahedron, angles 95 to 124°]", "C1 and C4": "3 H at 1.09 Å and 1 Ga at 1.97 to 1.98 Å", "C2": "3 H (2 at 1.09 and 1 at 1.10 Å) and 1 N at 1.47 Å", "C3": "2 H at 1.10 Å (107° apart), 1 O at 1.41 Å and 1 C at 1.53 Å (O–C–C 113°)", "C5": "2 H at 1.09 and 1.10 Å (107° apart) and 2 C at 1.52 and 1.53 Å (C–C–C 114°)", "C6": "2 H at 1.10 Å (107° apart), 1 N at 1.48 Å and 1 C at 1.52 Å (N–C–C 111°)", "O": "1 C at 1.41 Å and 1 Ga at 1.88 Å (C–O–Ga 115°)"}, "lowest_mixture_of_other_formulas": [{"formula": "CH4", "space_group": "I-43m", "share_of_atoms": 0.7, "formation_energy_eV_per_atom": -0.258, "structure_is_from": "the Materials Project"}, {"formula": "NH3", "space_group": "P2_13", "share_of_atoms": 0.107, "formation_energy_eV_per_atom": -0.365, "structure_is_from": "the Materials Project"}, {"formula": "C", "share_of_atoms": 0.1}, {"formula": "Ga2O3", "space_group": "C2/m", "share_of_atoms": 0.067, "formation_energy_eV_per_atom": -2.147, "structure_is_from": "the Materials Project"}, {"formula": "GaN", "space_group": "P6_3mc", "share_of_atoms": 0.027, "formation_energy_eV_per_atom": -0.713, "structure_is_from": "the Materials Project"}], "energy_above_that_mixture_meV_per_atom": 124}, "measured": ["Measured at 153 K: a = 7.613 Å, b = 7.188 Å, c = 8.594 Å and β = 105.80° (Willner et al., Dalton Transactions, 2008; COD 7004762). The relaxed volume is 7.4% smaller. In the measured cell, the relaxed fractional coordinates put every atom but H within 0.11 Å of its measured place, and every H within 0.78 Å. A measured place of H is often rough, above all where it was found with X-rays, which hardly see H and put it too near the atom that it is bonded to.", "Measured: volume 9.05 Å³/atom (153 K, diffraction)."], "notes_on_the_results": {"notes": ["Its volume ends 7% smaller than in the measured structure from which it began. The calculation leaves out thermal and zero-point expansion.", "The strongest bonds, judged by their lengths, form separate GaC₆ONH₁₆ groups, and the shortest contact between those is H–O at 1.74 Å. Between atoms other than H it is N–O at 2.78 Å.", "No moments survive from a start with parallel spins.", "The band gap is indirect, from a point near k = (0.5, 0.42, 0) to Γ. The least direct gap lies at Γ. Here k is in the reciprocal axes of the conventional cell."]}, "run_times": {"relaxation_and_ground_state": ["The learned potential PET-MAD, first guess at the structure, which DFT may not use (50 atoms): 44 s on 4 vCPUs (AMD EPYC).", "r²SCAN+rVV10 single point, 2 runs (50 atoms, 24 k-points, spin-polarised): 8 s each on 16 vCPUs (AMD EPYC).", "r²SCAN+rVV10 relaxation, 5 runs (50 atoms): from 13 s to 34 s (both of those: 96 k-points, 2 steps) on 16 vCPUs, summing to 95 s.", "r²SCAN+rVV10 single point with band energies, 3 runs (50 atoms, 24 k-points): from 5 s (bands at 9 k-points) to 48 s (bands at 74 k-points) on 16 vCPUs, summing to 69 s.", "Together these used 51 vCPU-minutes."]}}